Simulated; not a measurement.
{"material": "PtTeSe on WTeSe", "family": "stacked monolayers of transition-metal dichalcogenides", "design": {"first": "WTeSe", "second": "PtTeSe"}, "what": "The band offsets of one monolayer on another. The barrier for an electron is the second sheet's conduction edge less the first's, and for a hole the first's valence edge less the second's. Where a sheet's two faces are of different elements, the one named last faces the other sheet. A polar sheet's free structure may be given either way up. No sheet's stability was tested. Structures are Cartesian, in Å.", "method": "Each free sheet is relaxed in r²SCAN+rVV10 within its structure type, after a rough relaxation in PBEsol. Its band edges against the vacuum are HSE06's, with r²SCAN's shift by spin–orbit coupling. A slightly strained common cell, relaxed in r²SCAN+rVV10, adds the dipole that joining makes. It stands for a twisted or incommensurate stack, on which the spacing and binding depend. The sheets' mixing of states and screening of each other are left out, as are excitons, and an alloy is one ordered cell. All is in VASP, without spin polarisation.", "check_against_measurements": {"summary": "Five measured barriers for electrons, all between dichalcogenides of Mo, W or Pt, were missed by 0.07 eV on average, and the difference between two that share a sheet by 0.13 eV, against 0.29 for predicting no change. Three are differences of excitons' energies that neglect their binding, so are probably too small (Baranowski 2017, Catanzaro 2023, Zhao 2024), one is converted from a valence offset (Li 2021, with Goryca 2019's gaps), and the only one from tunnelling spectra was missed by 0.26 eV (Zhang 2025). No polar sheet, no sheet of Zr, Hf or Pd, and no gap or binding energy was checked.", "properties": {"barrier for electrons": {"bar": "missed, with only five measured junctions and four independent changes, where it asks for six of each (their error in a change was 0.13 eV, against 0.29 for predicting none)", "least_change_taken_as_resolved": "0.3 eV"}}, "failed": {"barrier for holes": "an error in a change of 1.12 eV, against a bar of 0.35 and 1.07 for predicting no change, mostly through three doubtful measurements among nine"}}, "caution": "Some of these results are doubtful; see the notes after them.", "first": {"name": "WTeSe", "formula": "WTeSe", "structure_type": "trigonal prisms, like MoS₂", "edges_against_the_facing_vacuum_eV": {"r2SCAN": {"valence": -5.487, "conduction": -4.011}, "HSE06": {"valence": -5.675, "conduction": -3.876}, "HSE06_with_spin_orbit_shift": {"valence": -5.42, "conduction": -3.926}}, "edges_in_this_cell's_zone": ["K", "K"], "gap_eV": 1.493, "least_direct_gap_eV": 1.493, "vacuum_rise_from_far_to_facing_side_eV": 0.772, "before_relaxing": {"symbols": ["Se", "W", "Te"], "cell": [[3.3667, 0.0, 0.0], [-1.68335, 2.915648, 0.0], [0.0, 0.0, 17.626594]], "positions": [[-0.0, 1.943765, 7.0], [0.0, 0.0, 8.681272], [-0.0, 1.943765, 10.626594]]}, "relaxed": {"symbols": ["Se", "W", "Te"], "cell": [[3.420132, 0.0, 0.0], [-1.710066, 2.961921, 0.0], [0.0, 0.0, 17.471381]], "positions": [[-0.0, 1.974614, 7.0], [-0.0, 0.0, 8.614194], [-0.0, 1.974614, 10.471381]]}}, "second": {"name": "PtTeSe", "formula": "PtTeSe", "structure_type": "octahedra, like CdI₂", "edges_against_the_facing_vacuum_eV": {"r2SCAN": {"valence": -5.848, "conduction": -4.722}, "HSE06": {"valence": -5.997, "conduction": -4.565}, "HSE06_with_spin_orbit_shift": {"valence": -5.727, "conduction": -4.596}}, "edges_in_this_cell's_zone": ["Γ", "0.82 Å⁻¹ from Γ"], "gap_eV": 1.131, "least_direct_gap_eV": 1.656, "vacuum_rise_from_far_to_facing_side_eV": 0.883, "before_relaxing": {"symbols": ["Se", "Pt", "Te"], "cell": [[3.6608, 0.0, 0.0], [-1.8304, 3.170346, 0.0], [0.0, 0.0, 17.188142]], "positions": [[-0.0, 2.113564, 7.0], [0.0, 0.0, 8.444454], [1.8304, 1.056782, 10.188142]]}, "relaxed": {"symbols": ["Se", "Pt", "Te"], "cell": [[3.832608, 0.0, 0.0], [-1.916304, 3.319136, 0.0], [0.0, 0.0, 16.727501]], "positions": [[-0.0, 2.212757, 7.0], [-0.0, 0.0, 8.309944], [1.916304, 1.106379, 9.727501]]}}, "alignment": "type II, with electrons in PtTeSe and holes in WTeSe, 0.95 eV apart", "barriers_from_first_into_second_eV": {"electron": -0.539, "hole": 0.177}, "stack": {"principal_strains": [[-0.0147, -0.0147], [0.0153, 0.0153]], "spacing_A": 3.43, "rigid_binding_meV_per_A2": 16.37, "rise_of_second_sheet_by_the_dipole_eV": 0.13, "before_relaxing": {"symbols": ["Se", "W", "Te", "Se", "W", "Te", "Se", "W", "Te", "Se", "W", "Te", "Se", "Pt", "Te", "Se", "Pt", "Te", "Se", "Pt", "Te"], "cell": [[6.740025, 0.0, 0.0], [-3.370012, 5.837032, 0.0], [0.0, 0.0, 23.474882]], "positions": [[-0.0, 1.945677, 10.471381], [0.0, 0.0, 8.857187], [-0.0, 1.945677, 7.0], [-1.685006, 4.864194, 10.471381], [-1.685006, 2.918516, 8.857187], [-1.685006, 4.864194, 7.0], [3.370012, 1.945677, 10.471381], [3.370012, 0.0, 8.857187], [3.370012, 1.945677, 7.0], [1.685006, 4.864194, 10.471381], [1.685006, 2.918516, 8.857187], [1.685006, 4.864194, 7.0], [1.433337, 2.115678, 13.747381], [0.31, 4.061355, 15.057325], [-0.813337, 2.115677, 16.474882], [4.80335, 0.17, 13.747381], [3.680012, 2.115677, 15.057325], [2.556675, 0.17, 16.474882], [-1.936675, 4.061355, 13.747381], [0.31, 0.17, 15.057325], [2.556675, 4.061355, 16.474882]]}, "relaxed": {"symbols": ["Se", "W", "Te", "Se", "W", "Te", "Se", "W", "Te", "Se", "W", "Te", "Se", "Pt", "Te", "Se", "Pt", "Te", "Se", "Pt", "Te"], "cell": [[6.740025, 0.0, 0.0], [-3.370012, 5.837032, 0.0], [0.0, 0.0, 23.611156]], "positions": [[-0.004425, 1.94557, 10.515858], [-0.002121, 0.000844, 8.879579], [-0.000671, 1.945608, 7.000618], [-1.682612, 4.870897, 10.506685], [-1.686027, 2.919728, 8.880448], [-1.684772, 4.864586, 7.0], [3.371379, 1.946197, 10.519597], [3.373419, 0.001931, 8.879701], [3.370387, 1.945715, 7.000811], [1.686161, 4.857043, 10.512012], [1.684634, 2.914317, 8.880615], [1.685158, 4.863115, 7.000236], [1.439843, 2.117167, 13.939608], [0.310556, 4.061237, 15.223739], [-0.810782, 2.11558, 16.609316], [4.799822, 0.178763, 13.942299], [3.67991, 2.11595, 15.23229], [2.554904, 0.167179, 16.611156], [-1.940598, 4.050793, 13.947917], [0.310232, 0.171114, 15.221682], [2.555677, 4.06428, 16.610474]]}}, "notes_on_the_results": {"warnings": ["One barrier is too near zero for this method to settle the type of alignment."]}, "run_times": ["r²SCAN+rVV10 relaxation of a free sheet in VASP, on 9×9 k-points (3 atoms): 325 s on 16 vCPUs (Intel Xeon).", "r²SCAN and HSE06 bands of a free sheet in VASP, on 18×18 k-points (3 atoms): 241 s on 16 vCPUs (Intel Xeon).", "r²SCAN bands of a free sheet with spin–orbit coupling in VASP, on 36×36 k-points (3 atoms): 333 s on 16 vCPUs (AMD EPYC).", "r²SCAN+rVV10 relaxation of a free sheet in VASP, on 8×8 k-points (3 atoms): 278 s on 16 vCPUs (AMD EPYC).", "r²SCAN and HSE06 bands of a free sheet in VASP, on 12×12 k-points (3 atoms): 87 s on 16 vCPUs (Intel Xeon).", "r²SCAN bands of a free sheet with spin–orbit coupling in VASP, on 24×24 k-points (3 atoms): 518 s on 16 vCPUs (AMD EPYC).", "r²SCAN+rVV10 search for the stack's spacing in VASP, on 3×3 k-points (21 atoms): 612 s on 16 vCPUs (AMD EPYC).", "r²SCAN+rVV10 relaxation of the stack in VASP, on 3×3 k-points (21 atoms): 411 s on 16 vCPUs (AMD EPYC).", "r²SCAN+rVV10 energy and dipole of the stack in VASP, on 3×3 k-points (21 atoms): 210 s on 16 vCPUs (AMD EPYC).", "r²SCAN+rVV10 energy and dipole of the stack's lower sheet in VASP, on 3×3 k-points (12 atoms): 185 s on 16 vCPUs (Intel Xeon).", "r²SCAN+rVV10 energy and dipole of the stack's upper sheet in VASP, on 3×3 k-points (9 atoms): 104 s on 16 vCPUs (Intel Xeon)."]}